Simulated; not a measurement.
{"formula": "Bi2(SO4)3", "space_group": "R-3", "property": "elastic stiffness", "method": {"name": "r²SCAN, from the stresses under small strains with the atoms relaxed, at 0 K", "program": "dft", "known_error": "In our tests of r²SCAN on semiconductors and insulators without moments, the bulk modulus was typically 6% from the measured one (167 crystals), and the shear modulus 4%, mostly too high (57)."}, "notes": ["The values leave out spin–orbit coupling.", "The remaining notes are on the crystal's structure and ground state.", "With spin–orbit coupling a gap in r²SCAN is usually too narrow, so it needn't be nearer the real one than the gap without."], "caution": "Some of these results are doubtful; see the notes after them.", "structure": {"cell": {"a": 9.114, "c": 24.011}, "sites": [["Bi", "6c", 0, 0, 0.1417], ["Bi", "6c", 0, 0, 0.3501], ["S", "18f", 0.0068, 0.2849, 0.7489], ["O", "18f", 0.006, 0.787, 0.1949], ["O", "18f", 0.0263, 0.2213, 0.0848], ["O", "18f", 0.0662, 0.4971, 0.0619], ["O", "18f", 0.091, 0.2215, 0.7105]], "relaxed_in": "r²SCAN", "starting_structure": "a calculated one from the Alexandria database"}, "values": {"bulk_modulus_GPa": null, "shear_modulus_GPa": null, "young_modulus_GPa": null, "poisson_ratio": null, "elastically_stable": null, "elastic_constants_GPa": null, "density_g_per_cm3": 4.07}, "measured": ["Measured on Bi2(SO4)3 (phase not stated): density 5.08 g/cm³."], "ground_state": {"method": "r²SCAN", "program": "dft", "energy_above_hull_meV_per_atom": 25, "magnetic_order": "none"}, "notes_on_the_results": {"notes": ["A strain of about 1% moves atoms by up to 0.18 Å, too far for the stresses to be taken as linear in it, so there are no reliable elastic constants. The crystal is very soft along that motion, or unstable. Atoms of the site O4, counting that element's sites in the structure's order, move furthest, one of them roughly along [111], under the strain ε₃ = +1%, ε₄ = −0.7%, ε₅ = −1.3% (x along a and y in the plane of a and b).", "A linear fit to the stresses all the same gives, in GPa, C₁₁ = 27.7, C₁₂ = 12.3, C₁₃ = 21.1, C₃₃ = 29.6, C₄₄ = 11.0, C₁₄ = −4.8, C₁₅ = 0.5 (atoms relaxed under strains of about 1%, x along a and y in the plane of a and b). Hill's mean of those gives a bulk modulus of 20.7 GPa and a shear modulus of 6.4 GPa. These numbers may be far off, and don't count as results.", "The remaining notes are on the crystal's structure and ground state.", "The crystal lies 25 meV per atom above another structure of this formula, one from the Materials Project in space group C2/c.", "Without spin–orbit coupling, a wide gap in r²SCAN of an oxide of Bi is typically within about 10% of the measured edge of absorption."]}, "run_times": {"this_property": ["r²SCAN relaxation in a fixed cell for the elastic constants, 4 runs (34 atoms, 50 k-points): from 79 s to 1.7 min (both of those: 8 steps) on 16 vCPUs (AMD EPYC), summing to 6.0 min."]}}